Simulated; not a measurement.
{"formula": "Rb2NiSb2", "space_group": "Cmcm", "property": "refractive index and optical absorption", "method": {"name": "r²SCAN+rVV10 by independent particles, moved to HSE06's gap, without excitons, local fields, phonons or spin–orbit coupling", "program": "dft"}, "notes": ["The onsets share the error of HSE06's gap. In our tests on eight compounds of Cr, Fe, Co or Ni without moments, HSE06's gap was always wider than the measured one, by 0.5 to 2.3 eV, about as much as it lay above plain r²SCAN's.", "Coordinates of k are in the reciprocal axes of the conventional cell.", "The remaining notes are on the crystal's structure and ground state.", "Without spin–orbit coupling, a narrow gap in r²SCAN+rVV10 of a compound of Sb, Te, Hg or Tl can be too wide as well as too narrow."], "caution": "Some of these results are doubtful; see the notes after them.", "values": {"refractive_index_at_long_wavelengths": 2.86, "electronic_permittivity": 8.19, "refractive_index_at_589_nm": 3.43, "refractive_index_at_589_nm_by_polarisation": {"along a": 3.19, "along b": 3.14, "along c": 4.06}, "birefringence_at_long_wavelengths": 0.455, "birefringence_at_589_nm": 0.917, "abbe_number": null, "onset_of_direct_absorption_at_1_per_μm_eV": 1.73, "onset_above_band_gap_eV": 0.52, "onset_of_direct_absorption_at_10_per_μm_eV": 1.78, "direct_absorption_at_589_nm_per_μm": 19, "efficiency_of_an_ideal_solar_cell_0.5_μm_thick_by_direct_absorption_percent": 18.5}, "structure": {"cell": {"a": 7.352, "b": 14.24, "c": 6.341}, "sites": [["Rb", "4c", 0, 0.1994, 0.25], ["Rb", "4c", 0, 0.6095, 0.25], ["Ni", "4a", 0, 0, 0], ["Sb", "8g", 0.1901, 0.9036, 0.25]], "relaxed_in": "r²SCAN+rVV10", "starting_structure": "a calculated one from the Open Quantum Materials Database"}, "ground_state": {"method": "r²SCAN+rVV10", "program": "dft", "energy_above_hull_meV_per_atom": 33, "magnetic_order": "none"}, "notes_on_the_results": {"notes": ["The shift to HSE06's gap, of 1.07 eV, is probably set by d or f levels. It would then be false for the other transitions, and this spectrum far from the real one.", "Every transition is moved up by 1.07 eV, which makes the least direct gap 1.45 eV, as in HSE06. The band gap in HSE06 is 1.21 eV, and without phonons nothing is absorbed between the two.", "The transition across r²SCAN+rVV10's least direct gap, at a point near k = (0.49, 0, 0), is forbidden or nearly so: its Kane energy 2|p|²/m is under 0.01 eV. The first transition at that point whose mean Kane energy is 1 eV or more lies 0.32 eV higher.", "The polarisations' onsets lie close together: their spread, from where one reaches 1 per μm to where all do, is 0.06 eV.", "Up to 8 eV, the mean ε₂, smoothed by 0.1 eV, has peaks of 9.1 at 2.5 eV, 9.8 at 3.8 eV and 5.7 at 6.5 eV.", "Light of 589 nm lies above the direct gap, so the index there is the real part of a complex one, which we haven't tested and which can change fast with the wavelength. The mean index doesn't rise from 656 nm to 486, where it is 3.55 and 2.89, so it has no Abbe number.", "Sunlight (AM1.5G) offers 39.4 mA/cm² above the band gap of 1.21 eV, of which a film 500 nm thick on a mirror, with no reflection at its front, absorbs 22.3 by direct transitions. With only the radiative loss of a perfect absorber with that gap, a film's efficiency would be 18.5%. That is as uncertain as the absorption near the edge.", "The shift exceeds the gap that it corrects, so the strength of the absorption near the edge is uncertain. If p, d or f levels of Sb form a band edge, spin–orbit coupling mixes them, which can brighten a weak or forbidden transition, though not one that parity forbids."], "on_the_method": {"known_error": "In our test on pyrite, in which so large a shift was set by d levels, this method put the edge of absorption over 1 eV too high."}}, "run_times": {"this_property": ["HSE06 single point with band energies (10 atoms, 48 k-points, bands at 4 k-points): 25 s on 16 vCPUs (Intel Xeon).", "r²SCAN+rVV10 single point with independent-particle optics (10 atoms, 96 k-points, 48-point k-mesh for the optics, 134 bands, k·p interpolation between the k-points): 2.0 min on 4 vCPUs (Intel Xeon).", "r²SCAN+rVV10 single point with independent-particle optics (10 atoms, 96 k-points, 1 k-point for the optics, 24 empty bands): 68 s on 4 vCPUs (Intel Xeon).", "Together these used 19 vCPU-minutes."]}}